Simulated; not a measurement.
{"formula": "TlCuRhCl6", "space_group": "C2", "property": "magnetic ground state among collinear orders", "method": {"name": "r²SCAN+rVV10", "program": "dft", "known_error": "On insulators without a U in our tests, it told rightly whether a magnet has a net moment or is an antiferromagnet in 124 of 135, missed measured ordered moments by 0.4 μB on average, and gave an order to 9 of 22 that really have none. Its competing phases and elements may have used any of our builds. Put on one zero, their energies agreed within 0.13 meV per atom in nine of ten, but about one magnetic run in fifty ended in another state."}, "notes": ["The moments are spins alone, and a site's is that within a sphere whose radius is about 0.4 of its atom's shortest bond.", "A label such as Cl1 counts that element's sites, in the structure's order.", "The values with spin–orbit coupling rest on a further run, with no atom moved and the spins started along c. All the others leave it out.", "r²SCAN binds monovalent Cu in halides too weakly against divalent Cu and the metal, by 0.3 to 0.5 eV for each Cu atom in our tests against measurement. So it makes the real CuCl, CuBr and CuI unstable, and halides with less Cu too stable.", "Without a U, the gap in r²SCAN+rVV10 of a compound with moments on an open d shell can be several times too narrow."], "caution": "Some of these results are doubtful; see the notes after them.", "values": {"magnetic_order": "ferromagnetic", "kind_of_order_is_decided_in_this_method": false, "net_moment_μB_per_formula_unit": 1.0, "magnetisation_T": 0.051, "site_moments_μB": {"Cu": 0.58, "Rh": 0.03, "Cl1": 0.04, "Cl3": 0.03, "Cl2": 0.08}, "with_spin_orbit": {"sizes_of_spin_moments_μB": {"Cu": 0.57}, "net_spin_moment_μB_per_formula_unit": 1.0}, "without_it_on_the_same_k_points": {"sizes_of_spin_moments_μB": {"Cu": 0.58}, "net_spin_moment_μB_per_formula_unit": 1.0}, "list_of_orders_from_another_structure_or_filling": [{"order": "spins opposed in none of the Cu–Cu pairs at 6.08 Å, none at 6.20 Å and all at 7.00 Å", "energy_meV_per_magnetic_atom": -0.2}, {"order": "parallel spins", "energy_meV_per_magnetic_atom": 0}, {"order": "spins opposed in none of the Cu–Cu pairs at 6.08 Å, all at 6.20 Å and none at 7.00 Å", "energy_meV_per_magnetic_atom": 0.6}, {"order": "spins opposed in all of the Cu–Cu pairs at 6.08 Å, half at 6.20 Å and all at 7.00 Å", "energy_meV_per_magnetic_atom": 0.6}]}, "structure": {"cell": {"a": 6.078, "b": 10.804, "c": 7, "beta": 90.48}, "sites": [["Tl", "2a", 0, 0, 0], ["Cu", "2b", 0, 0.3335, 0.5], ["Rh", "2b", 0, 0.6721, 0.5], ["Cl", "4c", 0.1466, 0.5153, 0.3134], ["Cl", "4c", 0.1869, 0.8228, 0.3191], ["Cl", "4c", 0.1952, 0.1848, 0.2927]], "relaxed_in": "r²SCAN+rVV10", "starting_structure": "a calculated one from the Alexandria database"}, "ground_state": {"method": "r²SCAN+rVV10", "program": "dft", "energy_above_hull_meV_per_atom": 59}, "notes_on_the_results": {"notes": ["By their coarse meshes of k-points, the list's energies can be several meV off.", "The runs in the list of orders had another structure, spin state or filling of the orbitals than the ground state, so their energies don't measure the coupling of its spins.", "The lowest orders that were compared lie within 1 meV per magnetic atom of each other, so in this method the crystal would order only below about 10 K, if at all, unless other pairs of spins couple more strongly.", "The crystal's relaxation began in space group P312 with 9 atoms in the primitive cell, and didn't keep that symmetry.", "The magnetic order is undecided, since the lowest states are too close to rank with confidence. One of them has opposed spins and no net moment, and the values are for another.", "No state is clearly lower than this one, of those found from 20 collinear starts. The list's distances and energies, per Cu, are from rougher runs with fewer k-points, on one structure close to the final one. With the two compared states relaxed and with the full k-points, the best other state lies 0.2 meV per Cu lower. That is so slight that parallel spins are shown by convention. In the rougher runs, an opposed order at −0.2 meV per Cu has a gap in r²SCAN+rVV10 that is 0.11 eV wider than parallel spins'. The list leaves out further states, from +0.7 up.", "The starting structure's symmetry leaves electrons in a partly filled degenerate level, so strains that split it were tried too, and led to this state.", "Parallel spins gain 112 meV per Cu on leaving the crystal's symmetry, under which the electrons share a degenerate level's orbitals equally. That comes from filling some of those orbitals rather than others, together with the distortion, and mostly from the filling if the atoms hardly move."]}}